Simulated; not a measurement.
{"formula": "SrMg6Au4", "space_group": "P-6m2", "property": "relaxed structure and formation energy", "method": {"name": "r²SCAN", "program": "our DFT code", "known_error": "On alloys and other crystals with few anions or none in our tests, it missed measured formation enthalpies by 0.05 eV per atom and volumes by 1.5% on average. Its competing phases and elements may have used any of our builds. Put on one zero, their energies agreed within 0.13 meV per atom in nine of ten, but about one magnetic run in fifty ended in another state."}, "notes": ["A learned potential took the relaxation's first steps, and DFT finished it. No distortion of lower symmetry was looked for, except any that an order of spins or orbitals brings, so the crystal may be unstable against one.", "The values with spin–orbit coupling rest on a further run, with no atom moved. All the others leave it out. In our tests on six compounds, our DFT code and VASP differed by 0.01 eV per atom on average in the coupling's effect on the formation energy.", "The hull is built from a list of measured and predicted phases of these elements, in the same method. Most of those were relaxed by a learned potential and then loosely by DFT, which in a few left the potential's cell as it was.", "In our tests the cohesive energies of 22 transition metals missed by 0.4 eV per atom on average, and a compound carries its elements' errors in proportion.", "The states at the Fermi level are averaged over about 0.1 eV.", "A label such as Mg1 counts that element's sites, in the structure's order.", "The formation energy is relative to fcc Sr (ferromagnetic in r²SCAN, unlike the real metal; the moments lower that metal by about 8 meV per Sr atom), hcp Mg and fcc Au.", "Our list of phases has no other structure of this formula, so none was compared."], "structure": {"cell": {"a": 7.89, "c": 4.3}, "sites": [["Sr", "1a", 0, 0, 0], ["Mg", "3j", 0.5343, 0.4657, 0], ["Mg", "3k", 0.2021, 0.7979, 0.5], ["Au", "1c", "1/3", "2/3", 0], ["Au", "3k", 0.8013, 0.1987, 0.5]], "relaxed_in": "r²SCAN", "before_relaxation": {"source": "a calculated one from the Alexandria database", "space_group": "P-6m2", "cell": {"a": 7.949, "c": 4.349}, "sites": [["Sr", "1a", 0, 0, 0], ["Mg", "3j", 0.5345, 0.4655, 0], ["Mg", "3k", 0.2018, 0.7982, 0.5], ["Au", "1c", "1/3", "2/3", 0], ["Au", "3k", 0.8022, 0.1978, 0.5]]}}, "values": {"formation_energy_eV_per_atom": -0.579, "energy_above_hull_meV_per_atom": 5, "cohesive_energy_eV_per_atom": 2.92, "band_gap_eV": 0.0, "states_at_fermi_level_per_eV_per_atom": 0.46, "unenhanced_sommerfeld_coefficient_mJ_per_K2_per_mol_of_atoms": 1.09, "density_g_per_cm3": 7.32, "volume_Å3_per_atom": 21.07, "magnetic_order": "none", "formation_energy_with_spin_orbit_eV_per_atom": -0.596, "band_gap_with_spin_orbit_eV": 0.0, "states_at_fermi_level_with_spin_orbit_per_eV_per_atom": 0.44, "dimensions_of_bonding": 3, "is_polar": false, "nearest_neighbours_Å": {"Mg–Au": 2.74, "Sr–Au": 3.46}, "neighbours": {"Sr": "6 Au at 3.46 Å and 12 Mg (6 at 3.50 and 6 at 3.97 Å)", "Mg1": "5 Au (1 at 2.75 and 4 at 2.82 Å), 6 Mg (2 at 3.13 and 4 at 3.23 Å) and 2 Sr at 3.97 Å", "Mg2": "4 Au (2 at 2.74 and 2 at 2.80 Å), 6 Mg (2 at 3.11 and 4 at 3.23 Å) and 2 Sr at 3.50 Å [distorted cuboctahedron]", "Au1": "9 Mg (3 at 2.75 and 6 at 2.80 Å) [tricapped trigonal prism]", "Au2": "6 Mg (2 at 2.74 and 4 at 2.82 Å), 2 Au at 3.19 Å and 2 Sr at 3.46 Å"}, "lowest_mixture_of_other_formulas": [{"formula": "Sr2Mg12Au7", "space_group": "P-6", "share_of_atoms": 0.424, "formation_energy_eV_per_atom": -0.567, "structure_is_from": "Alexandria"}, {"formula": "Mg5Au3", "space_group": "I4/mcm", "share_of_atoms": 0.323, "formation_energy_eV_per_atom": -0.542, "structure_is_from": "Alexandria"}, {"formula": "SrMg2Au2", "space_group": "I4/mmm", "share_of_atoms": 0.253, "formation_energy_eV_per_atom": -0.664, "structure_is_from": "OQMD"}], "energy_above_that_mixture_meV_per_atom": 5}, "notes_on_the_results": {"notes": ["The relaxed crystal is itself among the listed phases, one from Alexandria.", "No lower state came from starting with parallel spins."]}, "run_times": {"relaxation_and_ground_state": ["The learned potential PET-MAD, first guess at the structure, which DFT may not use (11 atoms): 13 s on 4 vCPUs (Intel Xeon).", "Our DFT code, r²SCAN single point, 5 runs (11 atoms): from 12 s (200 k-points, light settings) to 29 s (588 k-points) on 4 vCPUs (AMD EPYC), summing to 1.8 min.", "Our DFT code, r²SCAN relaxation, 2 runs (11 atoms, 5 steps): 13 s (225 k-points) and 18 s (588 k-points) on 16 vCPUs (AMD EPYC).", "Our DFT code, r²SCAN single point with band energies (11 atoms, 225 k-points, bands at 116 k-points): 16 s on 16 vCPUs (AMD EPYC).", "Our DFT code, r²SCAN single point with density of states (11 atoms, 112 k-points, 896-point k-mesh for the density of states): 24 s on 4 vCPUs (AMD EPYC).", "Our DFT code, r²SCAN+SOC single point with density of states (11 atoms, 112 k-points, 896-point k-mesh for the density of states): 45 s on 16 vCPUs (AMD EPYC).", "Together these used 34 vCPU-minutes."]}}